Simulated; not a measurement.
{"formula": "H5BNCl", "space_group": "Cmc2_1", "property": "Bader charges", "method": {"name": "r²SCAN+rVV10, with Bader's analysis of the density", "program": "our DFT code", "known_error": "In our tests on over 100 crystals, our DFT code's and VASP's mean charges of an element differed by 0.01 e in the median, and by about 0.3 e at most, in perchlorates, where our DFT code's match a calculation with all the electrons."}, "notes": ["Sites are numbered by element in the order of the structure's list, and are given only where an element's atoms differ by 0.05 e or more.", "A Bader charge is not an oxidation state: in a salt it's usually smaller, and in an alloy it also counts how the atoms share the space.", "Our own script averages the atoms' charges, and gives any maximum of the density on a bond between two like atoms of a non-metal or metalloid to those atoms.", "The remaining notes are on the crystal's structure and ground state.", "In a crystal of molecules, the gap in r²SCAN+rVV10 was typically 35 to 45% narrower than by G₀W₀ in our tests."], "structure": {"cell": {"a": 6.577, "b": 5.841, "c": 8.111}, "sites": [["N", "4a", 0, 0.0982, 0], ["H", "4a", 0, 0.2152, 0.0938], ["H", "8b", 0.1256, 0.131, 0.9295], ["H", "8b", 0.1539, 0.1811, 0.6504], ["B", "4a", 0, 0.1505, 0.5736], ["Cl", "4a", 0, 0.357, 0.3897]], "relaxed_in": "r²SCAN+rVV10", "starting_structure": "a measured one from the Crystallography Open Database"}, "values": {"mean_charges_e": {"N": -1.34, "H": 0.01, "B": 2.0, "Cl": -0.73}, "charges_of_unlike_sites_e": {"H1": 0.45, "H2": 0.45, "H3": -0.65}, "mean_basin_volumes_Å3": {"N": 13.4, "H": 6.2, "B": 2.8, "Cl": 30.7}}, "ground_state": {"method": "r²SCAN+rVV10", "program": "our DFT code", "energy_above_hull_meV_per_atom": 25, "magnetic_order": "none"}, "notes_on_the_results": {"notes": ["The remaining notes are on the crystal's structure and ground state.", "Its volume ends 5% smaller than in the measured structure from which it began. The calculation leaves out thermal and zero-point expansion."]}, "run_times": {"this_property": ["Our DFT code, r²SCAN+rVV10 single point with Bader charges (16 atoms, 288 k-points): 8 s on 16 vCPUs (AMD EPYC)."]}}